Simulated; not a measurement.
{"subject": "A step of wet etching: the In–N bond of [In(OH)₃–NH₂]⁻, attacked in water by OH⁻, with 3 further water molecules", "context": "The cluster is a free molecule that stands for one site of InN in an alkali, with no lattice to hold it. A metal starts with at most four neighbours here, fewer than it has in many solids, and so may react far more easily than its film. Its levels include its uptake of water, which is taken to be fast, so they aren't like for like with a nonmetal's. It can take up only the case's own few waters, which it shares with any second metal, so it may still have too few. The etchant is met in TMAH, KOH and ammonia baths. Clusters and etchants are crossed systematically, so this needn't be a workable etch, and one step's rate isn't a film's etch rate.", "cluster_smiles": "[OH][In-:1]([OH])([OH])[NH2:2]", "etchant_smiles": "[OH-:3]", "numbered_atoms": "1 is the centre, 2 leaves it, and 3 or an atom like it attacks. Protons on N, O, S and halogens are free to move, so the names are of the starting forms.", "total_charge": -2, "method": {"search": "A learned potential (OrbMol-v2), with a correction for the solvent that we fitted to DFT, searched at random for the complexes, intermediates and saddles, with protons passing directly or by way of the other molecules. It kept only paths on which the named etchant breaks the named bond, though a water may bind the centre too, and which leave the cluster's other bonds whole. So an attack by another of the molecules, on another bond or on a capping group may be faster. Most of that search ran on a quicker network that we taught to copy the potential, which then refined the lowest. A second search tried more of the waters on each metal, and other ways of sharing them and their protons, at the minima and saddles of the likelier paths, and a third did so again at those that then seemed to decide the barrier. DFT converged those that seemed clearly lower, and ωB97M-V chose among them. B3LYP-D4 binds each of a metal's ligands about 10 kJ/mol more weakly than ωB97M-V. That, and its liking for H₃O⁺, were then allowed for in choosing those forms, the paths and the side wells. All structures are closed shells, so no path by way of radicals, or of the solid's own electrons and holes, was searched.", "structures_and_vibrations": "B3LYP-D4 in PySCF, in a C-PCM continuum of water with SMD's radii (but at least 2 Å for metals), then converged the lowest candidates, followed each saddle downhill to both its ends by relaxations in short steps, and gave the vibrations, by differences of its forces. Its basis is def2-SVP on H to F, and def2-TZVP on heavier atoms without the main groups' f functions, with diffuse functions on N, chalcogens and halogens. Every structure, vibration and energy here is from DFT or beyond. ", "energies": "Final energies are single points by PySCF, in the def2-TZVPD basis with density fitting, in SMD's continuum of water at 25 °C, with SMD18's radii for Br and I and at least 2 Å for each metal. Elements past Kr have def2's scalar-relativistic core potentials, and there is no other relativity, no spin–orbit coupling and no counterpoise correction. The second continuum is C-PCM, with 1.2 times the van der Waals radii (1.32 Å for H, and at least 2.4 Å for metals) and no surface tensions. The values in a vacuum are on the same structures. There most ions with two or more negative charges don't bind their last electrons, which only the basis holds in. CCSD(T) is a composite estimate of its basis limit in a vacuum, with ωB97M-V's solvation energy added: Hartree–Fock in quadruple zeta, MP2's correlation extrapolated from triple and quadruple zeta (both by PySCF), and Psi4's DLPNO-CCSD(T) less its local MP2 in triple zeta, with its normal cut-offs, but for a tight one on pairs and looser ones on triples. The bases are jun-cc-pV(n+d)Z for H, B to F and Al to Cl, cc-pwCVnZ for the d block, and aug-cc-pwCVnZ less its highest diffuse shell for the heavier p block, with core potentials from Cu on. The d block's outer cores and the heavier p block's d shells are correlated, and other cores are frozen. On 14 small reactions of ours, the local approximation was 0.014 eV (0.6% of their mean size) from canonical CCSD(T) on average, and at most 0.04 eV (3%), and bound every complex a little too weakly.", "charges_and_bond_orders": "Charges, Wiberg's bond orders (both in intrinsic atomic orbitals) and frontier levels are ωB97M-V's in SMD. Atoms are numbered by their lines in that point's own structure, and angles are in degrees.", "free_energies": "A free energy adds to each method's energy the zero-point and thermal terms of a rigid rotor and harmonic oscillator, with Grimme's free-rotor entropy for soft modes, at 1 mol/L. Each state is the lowest arrangement that was found for it, with no symmetry number or entropy of conformers, so values are for one bond. Changes of conformer and of hydrogen bonds, the moves of protons away from an intermediate's centre or within the reactants' and products' complexes, and a metal's uptake of water are all taken to be fast.", "barriers_and_rates": "The barrier is the largest rise in free energy along the path, from the separate reactants, their complex, or any intermediate that is reached before that rise's top. B3LYP-D4, with estimated thermal terms, judges which minima off the path are so reached. But where such a minimum seemed deep enough to raise the barrier, and its way in lay within about 30 kJ/mol of that top, ωB97M-V at 25 °C settles it for all methods. Every method's barrier is along the path that is lowest by ωB97M-V, which needn't be its own lowest. Rates are Eyring's, with no tunnelling or recrossing. The continuum is that of pure water at 25 °C at every temperature, which is a rough stand-in for a hot or concentrated bath, and its own entropy is counted in the energy. Bringing molecules together costs a gas's entropy here, so a barrier from the separate reactants probably grows too fast with temperature, by roughly 15 kJ/mol in 100 K, and these rates give no reliable activation energy."}, "known_errors": "These calculations missed their check against measurements, in every method. On 31 measured rates of molecules in water, ωB97M-V's barriers are 13 kJ/mol (17%) off on average, which is over a hundredfold in rate. It orders 49 of 53 clearly different pairs of molecules' rates rightly, but its differences are about as far off as the measured ones are large. Against 19 etch rates of Si, Ge and their compounds, each taken as one site's barrier, it's 27 kJ/mol (30%) off, and orders only 16 of 21 clear pairs rightly, so it doesn't predict selectivities. Its 22 activation energies are 30 kJ/mol (51%) too low on average. No molecule tested an oxidation, fluoride's attack on Si, or any bond of Si or Ge but Si–O, and nothing tested HfO₂, ZrO₂, a low-k film or any III–V compound but AlN. For metals, ωB97M-V's barriers are 15 kJ/mol (29%) too low on average for eight exchanges on dissolved Al and Ga. Against nine etch rates of metals' oxides they are 44 (54%) too low, and order only 8 of 14 clear pairs rightly. Water's own path also runs in such a bath, so a barrier above water's doesn't mean that this etchant slows the step. In our own tests, three new searches in place of the one, with an earlier and less thorough way of following them up, moved 102 barriers by 4 kJ/mol (6%) on average, 13 of them by over 10, and by at most 26. Converging and vibrating the structures again in a triple-zeta basis on every atom moved 21 smaller cases' barriers by 1.2 kJ/mol (1.4%) on average, and by at most 4. The forces leave out the grid's response. Adding it, on a finer grid, moved 34 structures' free energies by 0.3 kJ/mol on average (0.4% of a typical barrier), and by at most 3.", "separate_reactants": {"about": "The zero of every level is the cluster alone at 1 mol/L, and the etchant together with its waters at 1 mol/L, each in the continuum. Its metal has taken up no more water there, so the other levels include any that it then binds.", "cluster": {"centre": "In2", "centre's_charge": 1.53, "centre's_neighbours": [{"atoms": "In2–N1", "group": "NH₂, which leaves", "length_ang": 2.097, "bond_order": 0.7, "charge": -1.1, "hydrogen_bonds_accepted": 0}, {"atoms": "In2–O3", "group": "OH", "length_ang": 2.102, "bond_order": 0.52, "charge": -1.04, "hydrogen_bonds_accepted": 0, "angle_from_the_leaving_atom": 115}, {"atoms": "In2–O4", "group": "OH", "length_ang": 2.102, "bond_order": 0.51, "charge": -1.04, "hydrogen_bonds_accepted": 0, "angle_from_the_leaving_atom": 117}, {"atoms": "In2–O5", "group": "OH", "length_ang": 2.102, "bond_order": 0.52, "charge": -1.04, "hydrogen_bonds_accepted": 0, "angle_from_the_leaving_atom": 108}], "highest_filled_eV": -9.158, "lowest_empty_eV": 0.344}, "etchant_with_its_waters": {"molecules": "OH⁻ + 3 H₂O", "highest_filled_eV": -9.85}}, "mechanism": "hydrolysis, in which the metal's uptake of water isn't counted as a step of its own", "lowest_path_found": [{"point": "the reactants' complex", "molecules": "InH₈NO₅²⁻ + 2 H₂O", "free_energy_at_25_C_kJ_per_mol": {"ωB97M-V": -34.7, "PBE0-D3(BJ)": -19.0, "r²SCAN-D4": -43.4, "LC-ωPBE-D3(BJ)": -24.0, "CCSD(T)": -27.2, "ωB97M-V in C-PCM": -23.4}, "energy_without_thermal_terms_by_ωB97M-V_kJ_per_mol": -116.8, "centre": "In2", "centre's_charge": 1.48, "centre's_neighbours": [{"atoms": "In2–N5", "group": "NH₃, which leaves", "length_ang": 2.366, "bond_order": 0.27, "charge": -0.81, "hydrogen_bonds_accepted": 0}, {"atoms": "In2–O1", "group": "OH", "length_ang": 2.197, "bond_order": 0.4, "charge": -1.01, "hydrogen_bonds_accepted": 1, "angle_from_the_leaving_atom": 84}, {"atoms": "In2–O3", "group": "OH", "length_ang": 2.173, "bond_order": 0.45, "charge": -1.07, "hydrogen_bonds_accepted": 0, "angle_from_the_leaving_atom": 91}, {"atoms": "In2–O4", "group": "OH", "length_ang": 2.198, "bond_order": 0.41, "charge": -1.0, "hydrogen_bonds_accepted": 1, "angle_from_the_leaving_atom": 173}, {"atoms": "In2–O6", "group": "OH", "length_ang": 2.204, "bond_order": 0.4, "charge": -1.01, "hydrogen_bonds_accepted": 1, "angle_from_the_leaving_atom": 89}, {"atoms": "In2–O8", "group": "OH", "length_ang": 2.21, "bond_order": 0.4, "charge": -1.01, "hydrogen_bonds_accepted": 1, "angle_from_the_leaving_atom": 83}]}, {"point": "saddle 1", "what": "Between the two ends of its descents, In2–N5 breaks.", "unstable_mode_per_cm": "95i", "that_mode_mostly_changes": ["In2–N5"], "free_energy_at_25_C_kJ_per_mol": {"ωB97M-V": -12.6, "PBE0-D3(BJ)": 0.8, "r²SCAN-D4": -20.2, "LC-ωPBE-D3(BJ)": -1.5, "CCSD(T)": -7.1, "ωB97M-V in C-PCM": -6.4}, "energy_without_thermal_terms_by_ωB97M-V_kJ_per_mol": -92.6, "centre": "In2", "centre's_charge": 1.48, "centre's_neighbours": [{"atoms": "In2–N5", "group": "NH₃, which leaves", "length_ang": 3.251, "bond_order": 0.07, "charge": -0.85, "hydrogen_bonds_accepted": 1}, {"atoms": "In2–O1", "group": "OH", "length_ang": 2.163, "bond_order": 0.46, "charge": -1.06, "hydrogen_bonds_accepted": 0, "angle_from_the_leaving_atom": 85}, {"atoms": "In2–O3", "group": "OH", "length_ang": 2.174, "bond_order": 0.42, "charge": -0.99, "hydrogen_bonds_accepted": 1, "angle_from_the_leaving_atom": 84}, {"atoms": "In2–O4", "group": "OH", "length_ang": 2.136, "bond_order": 0.49, "charge": -1.06, "hydrogen_bonds_accepted": 0, "angle_from_the_leaving_atom": 65}, {"atoms": "In2–O6", "group": "OH", "length_ang": 2.145, "bond_order": 0.45, "charge": -1.0, "hydrogen_bonds_accepted": 1, "angle_from_the_leaving_atom": 173}, {"atoms": "In2–O8", "group": "OH", "length_ang": 2.159, "bond_order": 0.43, "charge": -1.0, "hydrogen_bonds_accepted": 1, "angle_from_the_leaving_atom": 82}]}, {"point": "the products' complex", "molecules": "InH₅O₅²⁻ + NH₃ + 2 H₂O", "free_energy_at_25_C_kJ_per_mol": {"ωB97M-V": -24.9, "PBE0-D3(BJ)": -16.5, "r²SCAN-D4": -33.7, "LC-ωPBE-D3(BJ)": -16.6, "CCSD(T)": -20.9, "ωB97M-V in C-PCM": -19.7}, "energy_without_thermal_terms_by_ωB97M-V_kJ_per_mol": -105.9, "centre": "In2", "centre's_charge": 1.5, "centre's_neighbours": [{"atoms": "In2–N5", "group": "NH₃, which leaves", "length_ang": 3.949, "bond_order": 0, "charge": -0.85, "hydrogen_bonds_accepted": 1}, {"atoms": "In2–O1", "group": "OH", "length_ang": 2.126, "bond_order": 0.47, "charge": -1.02, "hydrogen_bonds_accepted": 1}, {"atoms": "In2–O3", "group": "OH", "length_ang": 2.165, "bond_order": 0.46, "charge": -1.06, "hydrogen_bonds_accepted": 0}, {"atoms": "In2–O4", "group": "OH", "length_ang": 2.146, "bond_order": 0.44, "charge": -0.99, "hydrogen_bonds_accepted": 1}, {"atoms": "In2–O6", "group": "OH", "length_ang": 2.127, "bond_order": 0.5, "charge": -1.04, "hydrogen_bonds_accepted": 0}, {"atoms": "In2–O8", "group": "OH", "length_ang": 2.179, "bond_order": 0.42, "charge": -0.99, "hydrogen_bonds_accepted": 1}]}], "barrier": {"at_25_C_kJ_per_mol": {"ωB97M-V": 22.1, "PBE0-D3(BJ)": 19.7, "r²SCAN-D4": 23.1, "LC-ωPBE-D3(BJ)": 22.5, "CCSD(T)": 20.2, "ωB97M-V in C-PCM": 17.0}, "range_over_the_methods_kJ_per_mol": 6.1, "that_range_as_percent_of_ωB97M-V's_barrier": 28, "by_ωB97M-V_it_runs": "from the reactants' complex to saddle 1", "its_parts_by_ωB97M-V_kJ_per_mol": {"energy_in_a_vacuum": 18.1, "the_continuum": 6.2, "zero_point_energy": -1.5, "thermal_enthalpy": -0.3, "minus_T_times_entropy": -0.3}, "the_same_rise_by_the_structures'_B3LYP-D4_kJ_per_mol": 24.7}, "rates": [{"celsius": 25, "barrier_by_ωB97M-V_kJ_per_mol": 22.1, "log10_of_the_rate_per_second_with_1_mol_per_L_of_etchant": {"ωB97M-V": 8.9, "PBE0-D3(BJ)": 9.3, "r²SCAN-D4": 8.7, "LC-ωPBE-D3(BJ)": 8.9, "CCSD(T)": 9.3, "ωB97M-V in C-PCM": 9.8}}, {"celsius": 80, "barrier_by_ωB97M-V_kJ_per_mol": 22.3, "log10_of_the_rate_per_second_with_1_mol_per_L_of_etchant": {"ωB97M-V": 9.6, "PBE0-D3(BJ)": 9.9, "r²SCAN-D4": 9.4, "LC-ωPBE-D3(BJ)": 9.5, "CCSD(T)": 9.9, "ωB97M-V in C-PCM": 10.3}}], "net_reaction": {"about": "That bond's reaction with the neutral reagent, between separate molecules in the continuum with no explicit water, each at 1 mol/L but for water, which is pure. Against eight measured equilibria, ωB97M-V's net reactions are 28 kJ/mol (109%) too favourable for the four in which HF replaces a borate's OH, and 6 (47%) off on average for the rest.", "smiles": "O + [NH2][In-]([OH])([OH])[OH] >> N + [OH][In-]([OH])([OH])[OH]", "free_energy_at_25_C_kJ_per_mol": {"ωB97M-V": -46.3, "PBE0-D3(BJ)": -44.9, "r²SCAN-D4": -48.8, "LC-ωPBE-D3(BJ)": -47.7, "CCSD(T)": -46.1, "ωB97M-V in C-PCM": -45.8}, "energy_without_thermal_terms_by_ωB97M-V_kJ_per_mol": -36.2}, "starts_in_the_search": 9103, "doubts": ["With a charge of -2, the continuum's errors are likely to be much larger than usual."], "series": ["[M(OH)₃–NH₂]⁻, in which what changes is the element M", "[In(OH)₃–NH₂]⁻ with each etchant"], "structures_ang": {"the separate cluster": ["N 1.996 -0.045 0.452", "In -0.051 -0.020 -0.004", "O -0.496 0.530 -1.984", "O -1.079 -1.846 0.162", "O -0.981 1.367 1.271", "H 2.135 -0.275 1.440", "H 2.468 -0.786 -0.073", "H -0.075 1.379 -2.183", "H -1.994 -1.724 -0.134", "H -1.923 1.421 1.052"], "the reactants' complex": ["O -1.783 0.277 0.189", "In 0.382 0.036 -0.102", "O 2.454 -0.232 -0.698", "O 0.821 1.754 1.198", "N -0.245 -1.914 -1.286", "O 0.152 1.184 -1.969", "O 0.099 3.547 -0.680", "O 0.643 -1.389 1.567", "O -1.988 -1.842 1.826", "H -1.937 1.132 0.615", "H 2.890 -0.754 -0.009", "H 0.236 1.702 1.968", "H -1.232 -1.890 -1.554", "H -0.107 -2.756 -0.723", "H 0.985 1.118 -2.457", "H 0.079 2.775 -1.313", "H 0.357 3.052 0.145", "H 1.011 -0.902 2.318", "H -2.118 -1.046 1.240", "H -0.992 -1.820 1.872", "H 0.296 -2.035 -2.145"], "saddle 1": ["O 1.982 0.739 -1.438", "In 0.399 -0.336 -0.430", "O -1.448 -0.971 0.524", "O -0.138 -1.353 -2.229", "N -1.579 1.302 -2.422", "O 1.641 -1.619 0.760", "O -1.146 -1.068 3.169", "O 0.143 1.432 0.781", "O 1.429 0.154 2.824", "H 2.129 0.305 -2.291", "H -1.723 -1.805 0.116", "H -0.711 -0.658 -2.604", "H -2.245 1.455 -1.661", "H -2.111 1.373 -3.292", "H 2.531 -1.630 0.377", "H -1.304 -1.075 2.178", "H -0.257 -0.662 3.237", "H 0.719 2.120 0.417", "H 1.652 -0.583 2.195", "H 0.975 0.782 2.200", "H -0.936 2.098 -2.410"], "the products' complex": ["O 0.328 1.823 -0.703", "In -0.487 -0.013 -1.399", "O -2.410 0.795 -0.818", "O -0.777 -1.779 -0.214", "N -0.233 1.460 2.256", "O -0.996 -0.238 -3.452", "O 0.475 -1.223 2.108", "O 1.551 -0.667 -1.807", "O 2.795 -0.749 0.563", "H 1.292 1.773 -0.774", "H -3.082 0.109 -0.941", "H -1.718 -1.840 0.007", "H 0.314 2.093 2.843", "H -0.048 1.709 1.272", "H -1.918 0.036 -3.567", "H 0.211 -0.268 2.252", "H -0.009 -1.473 1.271", "H 1.526 -1.560 -2.181", "H 2.048 -0.923 1.179", "H 2.354 -0.731 -0.337", "H -1.217 1.665 2.442"]}, "run_times": ["search by a learned potential (OrbMol-v2) plus a model of solvation, 5 runs (11 to 21 atoms): 147 to 1,355 s each on 16 vCPUs (AMD EPYC).", "convergence of saddles, with the descents to their ends, by B3LYP-D4 in C-PCM water, in PySCF (21 atoms): 459 s on 8 vCPUs (Intel Xeon).", "relaxation of the lowest candidates by B3LYP-D4 in C-PCM water, in PySCF, 2 runs (21 atoms): 261 to 262 s each on 8 vCPUs (AMD EPYC).", "vibrations by B3LYP-D4 in C-PCM water, in PySCF, 3 runs (21 atoms): 398 to 540 s each on 16 vCPUs (AMD EPYC, Intel Xeon).", "def2-TZVPD single points in PySCF, in four functionals in SMD water, and in ωB97M-V also in C-PCM and a vacuum, 8 runs (3 to 21 atoms): 14 to 565 s each on 4 vCPUs (AMD EPYC, Intel Xeon).", "search by a learned potential (OrbMol-v2) plus a model of solvation, 4 runs (3 to 10 atoms): 10 to 304 s each on 4 vCPUs (AMD EPYC, Intel Xeon).", "relaxation of the lowest candidates by B3LYP-D4 in C-PCM water, in PySCF, 5 runs (3 to 11 atoms): 17 to 127 s each on 4 vCPUs (AMD EPYC, Intel Xeon).", "vibrations by B3LYP-D4 in C-PCM water, in PySCF, 5 runs (3 to 11 atoms): 7 to 152 s each on 4 vCPUs (AMD EPYC, Intel Xeon)."]}